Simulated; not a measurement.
{"formula": "LaIn3", "space_group": "Pm-3m", "property": "sound speeds, the Debye temperature, and rough estimates of the thermal conductivity", "method": {"name": "Christoffel's equation for sound, starting from the crystal as relaxed in PBEsol", "program": "dft", "run_in": "PBEsol", "by_quantity": ["Debye temperature, longitudinal speed of sound, transverse speed of sound: PBEsol, from the elastic constants"], "in_general": "The elastic constants, from strained cells in the ground state's own method, give the speeds and the Debye temperature. Cahill's model gives the conductivity of a glass, and Slack's formula a rough one for the crystal, with no scattering calculated and the anharmonicity guessed from Poisson's ratio. In our test on 51 measured crystals, with r²SCAN's elastic constants, Slack's was typically off by a factor of 2.6, either way. The ground state's own program gives the stresses. Our own scripts fit the elastic constants to them, and apply the published formulas."}, "values": {"longitudinal_sound_speed_of_a_polycrystal_in_km/s": 3.62, "shear_sound_speed_of_a_polycrystal_in_km/s": 2.03, "Debye_mean_of_the_sound_speeds_in_km/s": 2.26, "highest_sound_speed_in_any_direction_in_km/s": 3.7, "lowest_sound_speed_in_any_direction_in_km/s": 1.89, "acoustic_impedance_of_a_polycrystal_in_MRayl": 27.9, "Debye_temperature_from_the_elastic_constants_in_K": 227, "least_lattice_thermal_conductivity_at_300_K_by_Cahill's_model_in_W/(m_K)": 0.47, "lattice_thermal_conductivity_at_300_K_by_Slack's_formula_in_W/(m_K)": null}, "structure": {"cell": {"a": 4.704}, "sites": [["La", "1a", 0, 0, 0], ["In", "3c", 0, 0.5, 0.5]], "relaxed_in": "PBEsol", "starting_structure": "a calculated one from the Materials Project"}, "notes_on_the_results": {"notes": ["Sound, from the elastic constants by the DFT code's PBEsol: in a polycrystal 3.62 km/s lengthwise and 2.03 in shear, from a bulk modulus of 58.9 GPa, a shear modulus of 31.7 GPa and a density of 7.71 g/cm³. Its acoustic impedance is 27.9 MRayl.", "The three waves' speeds in km/s are 3.52, 2.13 and 2.13 along a. Over all directions they range from 1.89 to 3.70.", "Debye temperature: 227 K, from a mean speed of 2.26 km/s, which is over the single crystal's directions and weights the slowest waves most.", "Cahill's model gives 0.47 W/(m K) at 300 K for the conductivity that its lattice would have as a glass, which is roughly the least that it could have.", "In PBEsol it is a metal, whose electrons carry and scatter heat, so Slack's estimate is left out."]}, "run_times": {"this_calculation": ["PBEsol relaxation in a fixed cell for the elastic constants, 2 runs (4 atoms, 16×16×16 k-mesh, 1 step): 5 to 8 s each on 16 vCPUs."]}}